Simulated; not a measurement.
{"formula": "Sc2O3", "space_group": "Ia-3", "property": "a dopant's or impurity's charge states, levels and formation energy", "of": {"defect": "Mg on Sc's site", "site": ["Sc", "24d", 0.2859, 0, 0.25]}, "series": ["Guests on Sc's site in Sc2O3 (Ia-3)", "Mg on Sc's site in different crystals"], "results": {"r²SCAN": {"method": {"name": "r²SCAN supercell at one k-point, searched from several starting structures in PBEsol, corrected for its size, and set against HSE06's band edges, with the energies of the states that are stable or nearly so from a larger supercell of 160 atoms", "program": "VASP 6.6.1 for the supercells and the alignment of the band edges, and our DFT code for the host's permittivities, gap in HSE06 and competing phases, with our own scripts for the search, the relaxations and the size correction", "known_error": "As it's run here, 23 levels of single acceptors were 0.20 eV from measured ones on average, or 48% of their mean depth, and mostly too deep. It gave no value for 1 more, which may be the harder ones. The tests of the method as it's run here weren't blind: the calculation, and our rules for which values count, were refined after results on those cases had been seen, though nothing was fitted to them. With earlier builds and no larger supercell, a blind test missed our pass mark on 15 acceptors, whose depths were 0.20 eV from measured ones on average (75% of the mean depth), and mostly too large. Localised holes have come out as much as 0.8 eV too deep, which for Zn in Ga₂O₃ was 108% of the measured depth. Formation energies were checked only for 8 interstitial 3d metals in Si, and were 0.43 eV (16%) from measured ones on average, and mostly too low.", "formation_energies": "They are VASP's, all raised by 0.14 eV, which is our DFT code's difference from it on single points at a charge of −1, each with its own elements. That is because VASP's PAW files here are lighter."}, "values": {"host_band_gap_in_HSE06_eV": 5.69, "stable_charges": [1, 0, -1], "further_charges_may_be_stable": true, "transition_levels": [{"charges": "+1/0", "above_valence_band_eV": null, "below_conduction_band_eV": null}, {"charges": "0/-1", "rests_on": "the carrier's orbital in the distorted cell without it, which avoids self-interaction", "above_valence_band_eV": 1.06, "below_conduction_band_eV": 4.63, "kind": "hole localised at the defect"}], "formation_energy_with_fermi_level_at_valence_band_top_eV": {"+1": 1.14, "0": 1.84, "-1": 2.9}, "formation_energy_with_fermi_level_in_mid_gap_eV": 0.06, "growth_for_these_energies": {"favours_the_defect": "most", "chemical_potentials_from_elements_at_0_K_eV": {"Mg": -4.85, "Sc": -8.01}, "in_equilibrium_with": ["O₂ gas at 1000 K and 1 bar", "solid MgO from the Materials Project"]}, "unpaired_electrons": {"+1": 0, "0": 1, "-1": 0}, "capture_of_a_carrier": {"charge_before": 0, "captures": "electron", "zero_phonon_line_eV": 4.63, "relaxation_energy_eV": 1.13, "mean_phonon_energy_meV": 59, "huang_rhys_factor": 19.2, "classical_barrier_to_nonradiative_capture_eV": 2.7, "emission_peak_if_radiative_eV": 3.5, "emission_width_at_300_K_eV": 0.67}}, "bader_charges": {"method": "Bader's partition of r²SCAN's density in our DFT code, on VASP's structures and spins, in units of e. They are usually much smaller than formal charges.", "by_the_cell's_charge": {"+3": {"guest": 1.76, "atom_that_it_replaces": 2.09, "nearest_neighbours": [{"element": "O", "count": 6, "mean_charge": -1.12, "in_the_perfect_crystal": -1.4}]}, "+1": {"guest": 1.76, "atom_that_it_replaces": 2.09, "nearest_neighbours": [{"element": "O", "count": 6, "mean_charge": -1.24, "in_the_perfect_crystal": -1.4}]}, "−1": {"guest": 1.76, "atom_that_it_replaces": 2.09, "nearest_neighbours": [{"element": "O", "count": 6, "mean_charge": -1.44, "in_the_perfect_crystal": -1.4}]}}}, "second_code": {"method": "Our DFT code repeated the stable states in r²SCAN as single points on VASP's structures and spins, with its own PAW files and its own energies of the elements. It then searched each for a lower electronic state, with the spin free and the atoms held. The structures, the band edges, any change in a larger supercell and any hydrogen-like estimate are taken from the first calculation, so those aren't checked. For a localised carrier only the closed shell at its structure was repeated, since its energy is taken from that.", "levels_above_valence_band": {"(0/−1)": {"VASP_eV": 1.06, "dft_eV": 1.05, "difference_as_percent_of_the_gap": -0.1}}, "formation_energy_from_the_elements_in_mid_gap": {"VASP_eV": 3.08, "dft_eV": 3.22, "difference_as_percent": 4.4}, "search_by_charge": {"+3": "It found no state more than 0.05 eV lower.", "+1": "It found no state more than 0.05 eV lower.", "−1": "It found no state more than 0.05 eV lower."}}}, "HSE06": {"method": {"name": "HSE06 supercell at one k-point, with the atoms relaxed from where r²SCAN left them after a search in PBEsol, and corrected for its size, with r²SCAN's changes of energy in a larger supercell of 160 atoms", "program": "Our DFT code, after the semilocal runs in VASP 6.6.1, with our own scripts for the search, the relaxations and the size correction", "known_error": "As it's run here, 22 levels of single acceptors were 0.12 eV from measured ones on average, or 29% of their mean depth. It gave no value for 2 more, which may be the harder ones. The tests of the method as it's run here weren't blind: the calculation, and our rules for which values count, were refined after results on those cases had been seen, though nothing was fitted to them. It usually binds a localised hole less deeply than the study in r²SCAN does."}, "values": {"host_band_gap_eV": 5.71, "stable_charges": [1, -1], "further_charges_may_be_stable": true, "transition_levels": [{"charges": "+1/-1", "above_valence_band_eV": 1.05, "below_conduction_band_eV": 4.66}]}}, "DD-RSH-CAM": {"method": {"name": "DD-RSH-CAM supercell at one k-point, with the atoms relaxed from where r²SCAN left them after a search in PBEsol, and corrected for its size, with r²SCAN's changes of energy in a larger supercell of 160 atoms", "program": "Our DFT code, after the semilocal runs in VASP 6.6.1, with our own scripts for the search, the relaxations and the size correction", "known_error": "As it's run here, 20 levels of single acceptors were 0.53 eV from measured ones on average, or 122% of their mean depth, and mostly too deep. We count that as a miss. It gave no value for 4 more, which may be the harder ones. The tests of the method as it's run here weren't blind: the calculation, and our rules for which values count, were refined after results on those cases had been seen, though nothing was fitted to them. Localised holes have come out over 1 eV too deep, which for Li in MgO is over 150% of the measured depth."}, "values": {"host_band_gap_eV": 7.28, "stable_charges": [1, -1], "further_charges_may_be_stable": true, "transition_levels": [{"charges": "+1/-1", "above_valence_band_eV": 1.91, "below_conduction_band_eV": 5.36}]}}}, "agreement": "The functionals r²SCAN, HSE06 and DD-RSH-CAM agree that this defect can turn positive (a donor level) or negative (an acceptor level), but not on its charges: in r²SCAN it is stable at a charge of +1, 0 and −1; in HSE06 and DD-RSH-CAM at +1 and −1. A level counts here however deep it is, and needn't dope the crystal. Further charges may be stable in each. The one level that can be compared is (+1/−1): HSE06 and DD-RSH-CAM put it 18% and 26% of the way up their gaps, and differ by 8% of the gap. Levels that aren't settled in r²SCAN are left out of this comparison, and may differ more. These results aren't independent: the hybrids start from r²SCAN's structures and spins, or from each other's, and try no other charge, and r²SCAN takes HSE06's band edges.", "formation_energy_from_the_elements_in_mid_gap": {"about": "The guest comes from its element at 0 K, and any atom that it replaces returns to its own, so no compound limits their chemical potentials. The Fermi level is in the middle of HSE06's gap, and each method has its own lowest charge there. The elements have r²SCAN's structures and magnetic orders in each method, but for weak moments and moves worth under 0.05 eV, and any change that r²SCAN found in a larger supercell is added in each. Unless it's noted otherwise, the r²SCAN and rev-vdW-DF2 values are VASP's, shifted by our DFT code's difference from it on single points in r²SCAN. The HSE06 value comes from the same code and supercells as its levels, with no dispersion forces. The rev-vdW-DF2 value comes from single points in VASP on r²SCAN's structures and spins, at each charge within 0.5 eV of the lowest in r²SCAN. HSE06's and rev-vdW-DF2's formation energies haven't been checked against measurements. HSE06's value rests on elemental Sc, and a hybrid is poorly suited to a metal with partly filled d bands.", "r²SCAN": {"program": "VASP, shifted towards our DFT code", "charge": -1, "energy_eV": 3.22}, "HSE06": {"program": "our DFT code", "charge": -1, "energy_eV": 3.49, "by_charge_with_fermi_level_at_valence_band_top_eV": {"+1": 4.25, "−1": 6.35}}, "rev-vdW-DF2": {"program": "VASP, shifted towards our DFT code", "charge": -1, "energy_eV": 2.93}, "agreement": {"on_the_sign": "they agree", "spread_eV": 0.56, "spread_as_percent_of_the_mean_size": 17}}, "explaining_quantities": {"about": "These are for the first supercell, and the charges that came out stable, except those whose energy is only an estimate. Each functional relaxes from the last one's structure, and stops once it's predicted to gain under 8 meV more (16 in r²SCAN, after its first step), so distances may be a few hundredths of an Å off its own minimum, or still the last one's. One k-point can split bonds that should be equal, by as much as 6% for a soft centre in a narrow gap, and so a splitting of that size doesn't show a real distortion. A guest's move off its site may be false too. Orbitals are Kohn–Sham ones at the supercell's one k-point, which misses the band edges, and count from that functional's own valence-band top with no correction for the cell's charge, so they aren't transition levels. The nearest atoms needn't all be bonded.", "host_band_edges_on_r²SCAN's_structure_with_the_mean_potentials_aligned": {"r²SCAN": {"valence_band_top_eV": 0.0, "conduction_band_bottom_eV": 4.45}, "HSE06": {"valence_band_top_eV": -0.68, "conduction_band_bottom_eV": 5.02}}, "host_static_permittivity_in_r²SCAN_principal_values": [15.6, 15.6, 15.6], "r²SCAN": {"moments_and_shares": "within VASP's atomic spheres", "nearest_atoms_of_the_replaced_atom_Å": {"O": [2.08, 2.08, 2.12, 2.12, 2.17, 2.17]}, "by_charge": {"+3": {"is_settled": false, "nearest_atoms_Å": {"O": [2.01, 2.02, 2.02, 2.03, 2.04, 2.37]}, "guest_off_its_site_Å": 0.19, "largest_move_of_a_host_atom_Å": 0.73, "the_cell's_moment_μB": 0, "highest_filled_orbital": {"eV": -0.06, "percent_on_the_guest": 0}, "lowest_empty_orbital": {"eV": 3.33, "percent_on_the_guest": 0}}, "+1": {"nearest_atoms_Å": {"O": [2.04, 2.04, 2.06, 2.06, 2.09, 2.1]}, "guest_off_its_site_Å": 0.21, "largest_move_of_a_host_atom_Å": 0.68, "the_cell's_moment_μB": 0, "highest_filled_orbital": {"eV": -0.04, "percent_on_the_guest": 0}, "lowest_empty_orbital": {"eV": 3.45, "percent_on_the_guest": 0}}, "0": {"nearest_atoms_Å": {"O": [1.98, 2.05, 2.1, 2.11, 2.15, 2.47]}, "guest_off_its_site_Å": 0.14, "largest_move_of_a_host_atom_Å": 0.17, "percent_of_the_trapped_carrier_on_the_guest": 0}, "-1": {"nearest_atoms_Å": {"O": [2.05, 2.06, 2.15, 2.16, 2.19, 2.19]}, "guest_off_its_site_Å": 0.03, "largest_move_of_a_host_atom_Å": 0.04, "the_cell's_moment_μB": 0, "highest_filled_orbital": {"eV": 0.01, "percent_on_the_guest": 0}, "lowest_empty_orbital": {"eV": 4.73, "percent_on_the_guest": 0}}}}, "HSE06": {"moments_and_shares": "Hirshfeld's and Voronoi's, in our DFT code", "nearest_atoms_of_the_replaced_atom_Å": {"O": [2.08, 2.08, 2.12, 2.12, 2.16, 2.16]}, "by_charge": {"+3": {"is_settled": false, "nearest_atoms_Å": {"O": [2.02, 2.02, 2.03, 2.04, 2.05, 2.41]}, "guest_off_its_site_Å": 0.2, "largest_move_of_a_host_atom_Å": 0.76, "the_cell's_moment_μB": 0, "highest_filled_orbital": {"eV": -0.06, "percent_on_the_guest": 0}, "lowest_empty_orbital": {"eV": 5.05, "percent_on_the_guest": 0}}, "+1": {"nearest_atoms_Å": {"O": [2.05, 2.05, 2.07, 2.07, 2.11, 2.11]}, "guest_off_its_site_Å": 0.22, "largest_move_of_a_host_atom_Å": 0.7, "the_cell's_moment_μB": 0, "highest_filled_orbital": {"eV": -0.04, "percent_on_the_guest": 0}, "lowest_empty_orbital": {"eV": 5.1, "percent_on_the_guest": 0}}, "-1": {"nearest_atoms_Å": {"O": [2.08, 2.08, 2.17, 2.17, 2.19, 2.19]}, "guest_off_its_site_Å": 0.02, "largest_move_of_a_host_atom_Å": 0.05, "the_cell's_moment_μB": 0, "highest_filled_orbital": {"eV": -0.02, "percent_on_the_guest": 0}, "lowest_empty_orbital": {"eV": 6.0, "percent_on_the_guest": 0}}}}, "DD-RSH-CAM": {"moments_and_shares": "Hirshfeld's and Voronoi's, in our DFT code", "nearest_atoms_of_the_replaced_atom_Å": {"O": [2.08, 2.08, 2.12, 2.12, 2.15, 2.15]}, "by_charge": {"+3": {"is_settled": false, "nearest_atoms_Å": {"O": [2.02, 2.02, 2.02, 2.02, 2.04, 2.46]}, "guest_off_its_site_Å": 0.21, "largest_move_of_a_host_atom_Å": 0.8, "the_cell's_moment_μB": 0, "highest_filled_orbital": {"eV": -0.06, "percent_on_the_guest": 0}, "lowest_empty_orbital": {"eV": 6.65, "percent_on_the_guest": 0}}, "+1": {"nearest_atoms_Å": {"O": [2.04, 2.04, 2.06, 2.06, 2.12, 2.12]}, "guest_off_its_site_Å": 0.21, "largest_move_of_a_host_atom_Å": 0.72, "the_cell's_moment_μB": 0, "highest_filled_orbital": {"eV": -0.05, "percent_on_the_guest": 0}, "lowest_empty_orbital": {"eV": 6.73, "percent_on_the_guest": 0}}, "-1": {"nearest_atoms_Å": {"O": [2.08, 2.08, 2.18, 2.19, 2.19, 2.19]}, "guest_off_its_site_Å": 0.03, "largest_move_of_a_host_atom_Å": 0.06, "the_cell's_moment_μB": 0, "highest_filled_orbital": {"eV": 0.0, "percent_on_the_guest": 0}, "lowest_empty_orbital": {"eV": 7.57, "percent_on_the_guest": 0}}}}}, "structure": {"host": {"relaxed_in": "r²SCAN", "relaxed_by": "our DFT code", "cell": {"a": 9.834}, "sites": [["Sc", "8a", 0, 0, 0], ["Sc", "24d", 0.2859, 0, 0.25], ["O", "48e", 0.0955, 0.1415, 0.6312]], "starting_structure": "a measured one from the Crystallography Open Database"}, "defect_in_r²SCAN": {"supercell_vectors_Å": [[0.0, 0.0, -9.834], [0.0, 9.834, 0.0], [9.834, 0.0, 0.0]], "the_16_nearest_atoms_from_the_guest_by_charge_Å": {"+3, not settled": [["O", 0.9, -1.49, -1.01], ["O", 0.96, 1.26, 1.25], ["O", -1.89, 0.44, 0.58], ["O", 0.6, 1.22, -1.51], ["O", -1.88, -0.61, -0.52], ["O", 0.07, -1.17, 2.05], ["Sc", 1.94, 2.34, -0.28], ["Sc", 1.96, -0.09, -2.38], ["Sc", 2.0, -0.03, 2.59], ["Sc", -0.4, 2.07, 2.58], ["Sc", 2.02, -2.64, 0.31], ["Sc", -0.4, -2.27, -2.45], ["O", -1.08, -1.18, 3.03], ["O", 3.1, -1.06, 1.13], ["O", 3.23, 0.82, -0.99], ["Sc", -0.47, 2.71, -2.4]], "+1": [["O", 0.89, -1.4, -1.18], ["O", 0.89, 1.4, 1.18], ["O", -1.92, -0.51, -0.57], ["O", -1.92, 0.5, 0.57], ["O", 0.52, 1.3, -1.55], ["O", 0.52, -1.31, 1.55], ["Sc", 1.88, -0.01, 2.45], ["Sc", 1.88, 0.01, -2.45], ["Sc", 1.87, 2.45, -0.35], ["Sc", 1.87, -2.45, 0.35], ["Sc", -0.46, -2.16, -2.51], ["Sc", -0.47, 2.16, 2.52], ["O", 3.17, 0.93, -1.06], ["O", 3.17, -0.93, 1.06], ["Sc", -0.54, 2.8, -2.46], ["Sc", -0.54, -2.8, 2.46]], "0": [["O", -1.46, 0.88, 1.02], ["O", -1.34, -1.04, -1.14], ["O", 0.8, 1.15, -1.57], ["O", 0.79, -1.38, 1.38], ["O", 1.25, 1.33, 1.13], ["O", 1.33, -1.63, -1.29], ["Sc", -0.27, 2.02, 2.38], ["Sc", 2.17, -0.07, 2.36], ["Sc", 2.18, 2.34, -0.39], ["Sc", 2.2, -0.02, -2.55], ["Sc", -0.32, -2.22, -2.57], ["Sc", 2.21, -2.57, 0.37], ["Sc", -2.71, -0.07, 2.38], ["Sc", -2.72, 2.37, 0.3], ["Sc", -2.69, -0.07, -2.5], ["Sc", -0.26, 2.7, -2.5]], "-1": [["O", -1.49, -0.94, -1.06], ["O", -1.49, 0.95, 1.06], ["O", 0.76, -1.3, 1.54], ["O", 0.76, 1.31, -1.54], ["O", 1.21, -1.39, -1.17], ["O", 1.21, 1.4, 1.17], ["Sc", -0.31, -2.08, -2.43], ["Sc", 2.11, 0.0, 2.42], ["Sc", 2.11, 0.0, -2.43], ["Sc", -0.31, 2.09, 2.43], ["Sc", 2.11, -2.43, 0.35], ["Sc", 2.11, 2.43, -0.35], ["Sc", -2.75, 0.01, 2.43], ["Sc", -2.75, 0.0, -2.44], ["Sc", -2.76, -2.44, -0.36], ["Sc", -2.76, 2.44, 0.35]]}}}, "notes": {"on all the methods": ["Charges from +3 to −1 were calculated, in a supercell of 80 atoms whose images lie 9.8 Å apart. There, at one mean-value k-point, away from Γ, VASP relaxed 86 defect structures with PBEsol, and then, with r²SCAN, the best at each charge that the defect held. A relaxation stops, often at its first step in the second functional, once it is predicted to gain under 4 meV more in the first or 8 meV in the second (16 after its first step), and that gain is counted. One that runs out of steps may have up to 50 meV left. The size correction (after Kumagai and Oba) uses a static permittivity of 15.6. Of the structures in PBEsol, 28 began from random distortions on the reported site, at charges of +2, +1 and −1, and 15 of these came to no usable end. Where PBEsol left other forms near the best there, the lowest few were relaxed in r²SCAN too. Last, at +3, 16 in PBEsol began with two of the host's O atoms joined, which led to a lower state at a charge of +3. That stage, with its finds carried to nearby charges, lowered the first supercell's own state by 2.16 eV at +3. Each of two sites of Sc had its own search through the charges. The numbers here are for the site Sc2, on which the defect costs least in r²SCAN, to within 0.05 eV, at a charge of 0.", "The levels on the other site are only for information, and are from r²SCAN's energies in the first supercell, counted from HSE06's valence-band top. On Sc1 it costs 0.08 eV less in mid-gap, and has (+1/0) unsettled at 0.14 eV; (0/−1) at 0.86 eV.", "This Mg has no valence electron left to give once the defect's charge is −1, so at +1 and +3 the further holes are on the host's atoms.", "Only the nearest neighbours are listed, so longer bonds may be left out.", "An element's sites are numbered in the order in which the structure lists them.", "Every value leaves out spin–orbit coupling, which in r²SCAN hardly changes the host's gap.", "The host was relaxed with its symmetry kept. On a coarser k-mesh that both codes took, VASP's gap with the supercell's PAW files differs from our DFT code's in HSE06 by −0.010 eV (−0.2%), and in DD-RSH-CAM by +0.015 eV (+0.2%).", "DD-RSH-CAM's share of exact exchange comes from the electronic permittivity in r²SCAN, and wasn't made self-consistent. Fitted to the screening in the random-phase approximation on r²SCAN's bands, its inverse range is 1.45 Å⁻¹.", "The search can still miss a lower structure. In 91 settled defects of a random sample, twelve further random starting structures at each charge that they held lowered the least energy at some Fermi level by over 0.1 eV in 11, in r²SCAN's first supercell. The median of those falls was 0.4 eV (17% of the gap), and the largest 1.9 eV. Counting unstable charges too, 27 of 424 states fell by over 0.1 eV. This record's values include no such further random structures.", "To scale any error here, 0.1 eV is 1.8% of this crystal's gap in HSE06. The tests and other runs of ours that the methods' notes cite mostly used earlier builds of the programs."], "on r²SCAN": ["Aligned by the mean electrostatic potential, HSE06's valence-band top lies 0.68 eV below r²SCAN's, and its conduction-band bottom 0.57 eV above r²SCAN's, whose gap is 4.45 eV with the supercell's settings. Unless it is said below, a deep level stays put while those edges move, so its depth changes by that edge's shift.", "With r²SCAN, VASP also relaxed the states that are stable or nearly so in a larger supercell, of 160 atoms whose images lie 13.9 Å apart, and corrected them likewise. That changed their energies by −0.03 eV at +3, +0.09 eV at +2, +0.02 eV at +1, −0.01 eV at 0 with the hole trapped and +0.02 eV at −1. The results include those changes, while the structures and the relaxation that follows a capture are the first cell's. Any other charge takes the change of the nearest one that was repeated without a trapped carrier. Counting from the valence-band top, the first cell alone gave (+3/+1) at 0.32 eV; (+1/0) unsettled at 0.74 eV; (0/−1) at 1.02 eV. Not all of that is settled.", "The level (+1/0) isn't settled, since if the localised hole comes out too deep, it comes out too near the valence band. The crossing (+1/−1) doesn't depend on that, and lies 0.88 eV above the valence-band top. At the level (0/−1) the hole is localised on a single O (one with 1 Mg and 3 Sc neighbours). Its energy is taken from the orbital that it empties, in the distorted cell with that orbital filled, since r²SCAN would spread it out, and moves with the valence-band top from r²SCAN to HSE06.", "At a charge of −1, it has 6 O at 2.05 to 2.19 Å, where Sc had 6 O at 2.08 to 2.16 Å. At a charge of +1, it has 6 O at 2.04 to 2.10 Å, where Sc had 6 O at 2.08 to 2.16 Å, and two O have formed a bond of 1.52 Å. At a charge of +3, it has 6 O at 2.01 to 2.37 Å, where Sc had 6 O at 2.08 to 2.16 Å, and 4 O atoms have moved 0.7 Å off their sites, and two O have formed a bond of 1.51 Å. At a charge of 0 the defect has the localised hole. 66% of its orbital is on one O, with 9% on another O nearby. The first O's 3 bonds to Sc, of 2.05 to 2.09 Å, lengthen by between 0.05 and 0.13 Å, and its bond to Mg, of 2.19 Å, lengthens by 0.28 Å. The O moves 0.19 Å relative to those neighbours.", "At a charge of 0 the defect can capture an electron from the conduction-band bottom, which frees 4.63 eV. The atoms then move, by 1.8 amu^½ Å in mass-weighted distance, and give 1.13 eV to phonons, so the emission peaks at 3.50 eV. Of that relaxation, 0.32 eV is the correction for the cell's size, mostly for the ions' polarisation beyond it. The motion and its forces are only those within the cell. By the forces that set off that motion, the phonons' mean energy is 59 meV, and so the Huang–Rhys factor is 19. That makes the band 0.61 eV wide at half its height in the cold, and 0.67 eV at 300 K. The two states' parabolas cross 2.7 eV up, which is the classical barrier to capture without light. Any error in HSE06's gap passes into these energies. Stiff modes rule the phonons' mean energy, so the Huang–Rhys factor is a lower bound. In our tests of an earlier version of this method in GaN, emission peaks were 0.15 to 0.9 eV too low, or 4 to 26% of its gap.", "At a charge of +3, but for the move of the valence-band top to HSE06's, holes are bound hardly more deeply than in the perfect crystal, if at all, and may lie on the host. So that charge isn't counted. By this method a hole also traps itself in the perfect crystal, by 0.43 eV, so no more than the rest of its depth binds it to the defect. Whether a charge more positive than +1 is stable isn't known, since that turns on an energy that this method can't give.", "These numbers aren't settled, and are only for information. With the Fermi level at the valence-band top, the formation energy came out at 0.46 eV at a charge of +3 and 1.53 eV at +2. Counted from the valence-band top, the runs put the level (+3/+1) at 0.34 eV and the level (+1/0) at 0.70 eV.", "O₂ is taken as no richer than at 1000 K and 1 bar, and all else is at 0 K. With the Fermi level less than 2.79 eV below the conduction-band bottom its energy is below zero, so it would form until it had pushed the Fermi level back.", "The charge 0 is stable by only 0.18 eV, which is within this method's error, so it may not be stable at all. HSE06 often makes so wide a gap too narrow, by a few tenths of an eV or, in the widest, by over 2 eV, so levels may lie further from one edge or both than is given, and one just inside the true gap may be missed. The edges' error also passes into the formation energies of charged states, and of those with a shallow or localised carrier.", "The chemical potentials rest on energies at 0 K in r²SCAN, by our DFT code, of the elements, the host and any competing phases, each relaxed within its symmetry and searched for lower magnetic states in small cells. Those phases were picked from lists of known and predicted crystals by earlier calculations and learned potentials' estimates, so one may have been missed. Unmeasured cells that seem to be only the host with a little of the guest weren't counted.", "Between the charges +3 and +1 this Mg's Bader charge changes by only 0.01 e, so the carriers that make that difference probably lie mostly on the host's atoms.", "Between the charges +1 and −1 this Mg's Bader charge changes by only 0.01 e, so the carriers that make that difference probably lie mostly on the host's atoms."], "on HSE06": ["Our DFT code then relaxed the perfect cell and six of the defect's structures in HSE06, on the same lattice. The perfect cell's atoms moved by up to 0.01 Å, which gained 0.02 eV, and the defect's structures were given the same moves beforehand. The valence-band top and the gap of 5.71 eV are HSE06's by our DFT code for the crystal's own cell, whose atoms were relaxed likewise, but on a k-mesh and with its symmetry kept. That widened the gap by 0.02 eV.", "The study in r²SCAN has these doubts. At a charge of +3, but for the move of the valence-band top to HSE06's, holes are bound hardly more deeply than in the perfect crystal, if at all, and may lie on the host. So that charge isn't counted. By this method a hole also traps itself in the perfect crystal, by 0.43 eV, so no more than the rest of its depth binds it to the defect. Whether a charge more positive than +1 is stable isn't known, since that turns on an energy that this method can't give. The hybrid started only from its structures, so a level beside a charge of +3 isn't settled here either.", "At a charge of +3, some of the holes are in a bond between the host's own O atoms. In HSE06 the lowest such bond that we found in the perfect crystal, calculated likewise, has its own level (+2/0) 0.59 eV above the valence-band top. The defect's state in HSE06 lies 0.10 eV higher than it would with such holes in such bonds far away, so they are taken as the host's, and that method counts no charge from +3 up. Whether a charge more positive than +1 is stable isn't known.", "At each structure's end our DFT code searched for a lower electronic state, with the net spin free. The atoms were held in that search, so it can miss a state that is lower only once they have moved. For the states that count it found none more than 0.03 eV lower.", "With r²SCAN, VASP also relaxed the states that are stable or nearly so in a larger supercell, of 160 atoms whose images lie 13.9 Å apart, and corrected them likewise. That changed their energies by −0.03 eV at +3, +0.09 eV at +2, +0.02 eV at +1, −0.01 eV at 0 and +0.02 eV at −1. HSE06 wasn't run in that cell, and its energies at those charges are given the same changes. Any other charge takes the change of the nearest one that was repeated without a trapped carrier. Where its own hole is spread and not trapped, that state takes the change of the one without it.", "As the Fermi level rises through the gap, the defect's charge seems to go from +3 to +1, then −1. (+3/+1) isn't settled, and came out 0.54 eV above the valence-band top and 5.17 eV below the conduction-band bottom. It takes more than one electron at once (negative U), and there the charge +2 lies 0.81 eV higher. (+1/−1) lies 1.05 eV above the valence-band top and 4.66 eV below the conduction-band bottom. It takes more than one electron at once (negative U), and there the charge 0 lies 0.24 eV higher.", "Counting from the valence-band top, the study from r²SCAN's energies, in HSE06's gap of 5.69 eV on r²SCAN's structure, has (+3/+1) at 0.34 eV; (+1/0) unsettled at 0.70 eV; (0/−1) at 1.06 eV. That study's energy at a charge of 0 isn't plain r²SCAN's, whose self-interaction tends to spread a carrier. The trapped hole's energy is taken from its orbital, as calculated in the same structure without that carrier. Not all of that study's levels are settled.", "At a charge of −1, it has 6 O at 2.08 to 2.19 Å, where Sc had 6 O at 2.09 to 2.15 Å. At a charge of +1, it has 6 O at 2.05 to 2.11 Å, where Sc had 6 O at 2.09 to 2.15 Å, and 2 O atoms have moved 0.7 Å off their sites, and two O have formed a bond of 1.50 Å. At a charge of +3, it has 6 O at 2.02 to 2.41 Å, where Sc had 6 O at 2.09 to 2.15 Å, and 4 O atoms have moved 0.7 to 0.8 Å off their sites, and two O have formed a bond of 1.48 Å.", "The defect's own relaxation in HSE06 gained 0.09 eV at +3, 0.21 eV at +2, 0.05 eV at +1, 0.02 eV at 0 and 0.02 eV at −1. With self-interaction taken out, the study in r²SCAN traps a hole 1.06 eV from the valence-band top, at a charge of 0. Methods can differ by half an eV or more on such a carrier, even on one structure.", "The following capture's numbers are only for information, and aren't settled, since one of its two states isn't counted as stable. At a charge of 0 the defect can capture an electron from the conduction-band bottom, which frees 4.90 eV. The atoms then move, by 2.1 amu^½ Å in mass-weighted distance, and give 1.32 eV to phonons, so the emission peaks at 3.58 eV. Of that relaxation, 0.32 eV is the correction for the cell's size, mostly for the ions' polarisation beyond it. The motion and its forces are only those within the cell. By the forces that set off that motion, the phonons' mean energy is 58 meV, and so the Huang–Rhys factor is 23. That makes the band 0.65 eV wide at half its height in the cold, and 0.73 eV at 300 K. The two states' parabolas cross 2.4 eV up, which is the classical barrier to capture without light. Any error in HSE06's gap passes into these energies. This capture is at the level (0/−1), 0.81 eV above the valence-band top and 4.90 eV below the conduction-band bottom. That isn't among the levels above, since the state at a charge of 0 misses being stable by 0.24 eV where it comes nearest. In that state, with one unpaired electron and 72% of the atoms' spin on one O, it has 5 O at 1.99 to 2.15 Å, where Sc had 6 O at 2.09 to 2.15 Å (of which 1 O is now 2.53 Å away).", "HSE06 often makes so wide a gap too narrow, by a few tenths of an eV or, in the widest, by over 2 eV, so levels may lie further from one edge or both than is given, and one just inside the true gap may be missed."], "on DD-RSH-CAM": ["Our DFT code then relaxed the perfect cell and six of the defect's structures in DD-RSH-CAM, on the same lattice. The perfect cell's atoms moved by up to 0.02 Å, which gained 0.06 eV, and the defect's structures were given the same moves beforehand. The valence-band top and the gap of 7.28 eV are DD-RSH-CAM's by our DFT code for the crystal's own cell, whose atoms were relaxed likewise, but on a k-mesh and with its symmetry kept. That widened the gap by 0.05 eV. DD-RSH-CAM's share of exact exchange falls from 100% at short range to 24% at long range, which is the inverse of the crystal's electronic permittivity, and is half way between at 0.3 Å.", "The study in r²SCAN has these doubts. At a charge of +3, but for the move of the valence-band top to HSE06's, holes are bound hardly more deeply than in the perfect crystal, if at all, and may lie on the host. So that charge isn't counted. By this method a hole also traps itself in the perfect crystal, by 0.43 eV, so no more than the rest of its depth binds it to the defect. Whether a charge more positive than +1 is stable isn't known, since that turns on an energy that this method can't give. The hybrid started only from its structures, so a level beside a charge of +3 isn't settled here either.", "At a charge of +3, some of the holes are in a bond between the host's own O atoms. In DD-RSH-CAM the lowest such bond that we found in the perfect crystal, calculated likewise, has its own level (+2/0) 1.42 eV above the valence-band top. The defect's state in DD-RSH-CAM lies 0.06 eV higher than it would with such holes in such bonds far away, so they are taken as the host's, and that method counts no charge from +3 up. Whether a charge more positive than +1 is stable isn't known.", "At each structure's end our DFT code searched for a lower electronic state, with the net spin free. The atoms were held in that search, so it can miss a state that is lower only once they have moved. For the states that count it found none more than 0.03 eV lower.", "With r²SCAN, VASP also relaxed the states that are stable or nearly so in a larger supercell, of 160 atoms whose images lie 13.9 Å apart, and corrected them likewise. That changed their energies by −0.03 eV at +3, +0.09 eV at +2, +0.02 eV at +1, −0.01 eV at 0 and +0.02 eV at −1. DD-RSH-CAM wasn't run in that cell, and its energies at those charges are given the same changes. Any other charge takes the change of the nearest one that was repeated without a trapped carrier. Where its own hole is spread and not trapped, that state takes the change of the one without it.", "As the Fermi level rises through the gap, the defect's charge seems to go from +3 to +1, then −1. (+3/+1) isn't settled, and came out 1.39 eV above the valence-band top and 5.89 eV below the conduction-band bottom. It takes more than one electron at once (negative U), and there the charge +2 lies 0.72 eV higher. (+1/−1) lies 1.91 eV above the valence-band top and 5.36 eV below the conduction-band bottom. It takes more than one electron at once, but there the charge 0 lies 0.04 eV higher, so near that a negative U isn't shown.", "Counting from the valence-band top, the study from r²SCAN's energies, in HSE06's gap of 5.7 eV, has (+3/+1) at 0.34 eV; (+1/0) unsettled at 0.70 eV; (0/−1) at 1.06 eV. That puts (+3/+1) 5.35 eV and (0/−1) 4.63 eV below HSE06's conduction-band bottom. That study's energy at a charge of 0 isn't plain r²SCAN's, whose self-interaction tends to spread a carrier. The trapped hole's energy is taken from its orbital, as calculated in the same structure without that carrier. Not all of that study's levels are settled.", "At a charge of −1, it has 6 O at 2.08 to 2.19 Å, where Sc had 6 O at 2.09 to 2.14 Å. At a charge of +1, it has 6 O at 2.04 to 2.12 Å, where Sc had 6 O at 2.09 to 2.14 Å, and 2 O atoms have moved 0.7 Å off their sites, and two O have formed a bond of 1.47 Å. At a charge of +3, it has 6 O at 2.02 to 2.46 Å, where Sc had 6 O at 2.09 to 2.14 Å, and 4 O atoms have moved 0.7 to 0.8 Å off their sites, and two O have formed a bond of 1.45 Å.", "The defect's own relaxation in DD-RSH-CAM gained 0.20 eV at +3, 0.41 eV at +2, 0.10 eV at +1, 0.07 eV at 0 and 0.02 eV at −1. With self-interaction taken out, the study in r²SCAN traps a hole 1.06 eV from the valence-band top, at a charge of 0. Methods can differ by half an eV or more on such a carrier, even on one structure.", "The following capture's numbers are only for information, and aren't settled, since one of its two states isn't counted as stable. At a charge of 0 the defect can capture an electron from the conduction-band bottom, which frees 5.41 eV. The atoms then move, by 2.2 amu^½ Å in mass-weighted distance, and give 1.44 eV to phonons, so the emission peaks at 3.96 eV. Of that relaxation, 0.32 eV is the correction for the cell's size, mostly for the ions' polarisation beyond it. The motion and its forces are only those within the cell. By the forces that set off that motion, the phonons' mean energy is 59 meV, and so the Huang–Rhys factor is 25. That makes the band 0.69 eV wide at half its height in the cold, and 0.76 eV at 300 K. The two states' parabolas cross 2.7 eV up, which is the classical barrier to capture without light. Any error in DD-RSH-CAM's gap passes into these energies. This capture is at the level (0/−1), 1.87 eV above the valence-band top and 5.41 eV below the conduction-band bottom. That isn't among the levels above, since the state at a charge of 0 misses being stable by 0.04 eV where it comes nearest. In that state, with one unpaired electron and 81% of the atoms' spin on one O, it has 5 O at 1.97 to 2.14 Å, where Sc had 6 O at 2.09 to 2.14 Å (of which 1 O is now 2.58 Å away).", "In our tests on oxides of Zn, Cd or main-group metals, DD-RSH-CAM's gap was usually wider than the measured one, in nine of them by 0.7 eV on average. So this gap may be too wide, and levels may lie nearer one edge or both than is given."]}, "run_times": ["HSE06 single point, with a search for lower states, in our DFT code, 2 runs (80 atoms): 372 to 520 s each on 8 vCPUs (AMD EPYC, Intel Xeon).", "HSE06 relaxation, with a search for lower states, in our DFT code, 7 runs (80 atoms): 392 to 1,697 s each on 8 vCPUs (AMD EPYC, Intel Xeon).", "HSE06 band edges of the host in our DFT code (40 atoms): 44 s on 16 vCPUs (AMD EPYC).", "HSE06 relaxation of the host's own cell in our DFT code (40 atoms): 368 s on 8 vCPUs (Intel Xeon).", "HSE06 band edges of the host in our DFT code (40 atoms): 79 s on 8 vCPUs (AMD EPYC).", "DD-RSH-CAM single point, with a search for lower states, in our DFT code, 2 runs (80 atoms): 312 to 839 s each on 8 vCPUs (AMD EPYC, Intel Xeon).", "DD-RSH-CAM relaxation, with a search for lower states, in our DFT code, 7 runs (80 atoms): 539 to 6,094 s each on 8 vCPUs (AMD EPYC, Intel Xeon).", "DD-RSH-CAM band edges of the host in our DFT code, 2 runs (40 atoms): 67 to 193 s each on 16 vCPUs (AMD EPYC, Intel Xeon).", "DD-RSH-CAM relaxation of the host's own cell in our DFT code (40 atoms): 847 s on 8 vCPUs (Intel Xeon).", "HSE06 single point of a reference in our DFT code, 2 runs (2 atoms): 24 to 34 s each on 8 vCPUs (AMD EPYC).", "r²SCAN single point, with a search for lower states, in our DFT code, 5 runs (80 atoms): 41 to 129 s each on 8 vCPUs (AMD EPYC, Intel Xeon).", "r²SCAN single point of a reference in our DFT code, 2 runs (2 atoms): 4 to 11 s each on 8 vCPUs (AMD EPYC)."]}